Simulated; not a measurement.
{"formula": "TiFe4Rh", "space_group": "F-43m", "property": "Bader charges", "method": {"name": "r²SCAN, with Bader's analysis of the density", "program": "our DFT code", "known_error": "In our tests on over 100 crystals, our DFT code's and VASP's mean charges of an element differed by 0.01 e in the median, and by about 0.3 e at most, in perchlorates, where our DFT code's match a calculation with all the electrons."}, "notes": ["A Bader charge is not an oxidation state: in a salt it's usually smaller, and in an alloy it also counts how the atoms share the space.", "Our own script averages the atoms' charges, and gives any maximum of the density on a bond between two like atoms of a non-metal or metalloid to those atoms.", "Electrons between the atoms, as in an electride, count as an atom's unless the density has a maximum there.", "The remaining notes are on the crystal's structure and ground state.", "r²SCAN puts the magnetic metals Cr, Fe and Co too low in energy beside many of their compounds, so one that has been made can seem unstable, most of all where that element is among its competing phases.", "r²SCAN can give a metal moments that are too large, or that the real one lacks, and can choose the wrong order."], "caution": "The crystal's structure or ground state is in some doubt; see the notes after the results.", "values": {"mean_charges_e": {"Ti": 1.45, "Fe": -0.15, "Rh": -0.85}, "mean_basin_volumes_Å3": {"Ti": 10.2, "Fe": 12.3, "Rh": 18.6}}, "structure": {"cell": {"a": 6.777}, "sites": [["Ti", "4a", 0, 0, 0], ["Fe", "16e", 0.6248, 0.6248, 0.6248], ["Rh", "4c", 0.25, 0.25, 0.25]], "relaxed_in": "r²SCAN", "starting_structure": "a calculated one from the Alexandria database"}, "ground_state": {"method": "r²SCAN", "program": "our DFT code", "energy_above_hull_meV_per_atom": 113, "magnetic_order": "ferrimagnetic"}, "notes_on_the_results": {"notes": ["The remaining notes are on the crystal's structure and ground state.", "The ground state leaves out spin–orbit coupling, which is strong on Rh, and can change or remove the moments, and with them the order and any gap."]}, "run_times": {"this_property": ["Our DFT code, r²SCAN single point with Bader charges (6 atoms, 11×11×11 k-mesh, spin-polarised): 58 s on 4 vCPUs (Intel Xeon)."]}}